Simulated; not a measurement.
{"series": "Capture at the (+2/+1) level of Mg_In in bixbyite In₂O₃, alone and with a neighbouring defect", "what_changes": "the neighbour", "about": "These values are gathered from the members' own records, and the series may have further members that aren't given here. A pair of members is compared in the methods that have both. The methods disagree on it if two put it in opposite orders, each by more than any stated margin, and it's otherwise too close to tell if one is within that margin. Signs are counted likewise. A percentage is null where the mean size is within the margin. Agreement between methods doesn't show that they're right.", "quantities": [{"quantity": "the level above the valence band, in eV", "methods_and_checks": ["DFT, in supercells of 120 to 224 sites, with the screened hybrid HSE06, r²SCAN with 1/ε∞ of exact exchange (DD-r²SCAN), the middle-range hybrid HISS and plain r²SCAN. Each has its own band edges and its own curves, along the line between the two charges' minima. A small v is a vacancy. HSE06's levels passed their lab check, missing 55 measured ones, mostly in Si, Ge and GaN, by 0.13 eV on average (10% of the gap), while HISS's and r²SCAN's failed it. HSE06's differences within a host missed by 0.14 eV, nearly their own mean size, its only three in oxides were about 0.4 eV too shallow, and no gate oxide or silicon nitride was checked."], "members": [{"member": "Mg_In–v_In", "note": "It lies on site 1 of In's 2 kinds (6 O at a mean 2.18 Å in the crystal) and site 2 of In's 2 kinds (6 O at a mean 2.19 Å in the crystal). Its own record has further notes. It's outside the gap in r²SCAN. The search for starts, in HSE06 or r²SCAN, met a state well under its own lowest Mg_In–v_In(+2), at this charge or another, in which the host had rearranged further or another defect had formed. That state wasn't taken as a start.", "HSE06": 0.44, "DD-r²SCAN": 1.01, "HISS": 0.97}, {"member": "Mg_In–v_O", "note": "It lies on site 2 of In's 2 kinds (6 O at a mean 2.19 Å in the crystal). Its own record has further notes. It's outside the gap in r²SCAN.", "HSE06": 0.19, "DD-r²SCAN": 0.71, "HISS": 0.66}, {"member": "Mg_In–N_O", "note": "It lies on site 2 of In's 2 kinds (6 O at a mean 2.19 Å in the crystal).", "HSE06": 1.95, "DD-r²SCAN": 2.49, "HISS": 2.51, "r²SCAN": 1.16}, {"member": "Al_In–Mg_In", "note": "It lies on site 1 of In's 2 kinds (6 O at a mean 2.18 Å in the crystal) and site 2 of In's 2 kinds (6 O at a mean 2.19 Å in the crystal). Its own record has further notes. Its +1 is a form that was reached from a neighbouring charge, 0.15 eV (6% of the gap) under the search's, and other members may have such a form uncounted. The search for starts, in HSE06 or r²SCAN, met a state well under its own lowest Al_In–Mg_In(+2), at this charge or another, in which the host had rearranged further or another defect had formed. That state wasn't taken as a start. The search for starts, in HSE06 or r²SCAN, met a state well under its own lowest Al_In–Mg_In(+1), at this charge or another, in which the host had rearranged further or another defect had formed. That state wasn't taken as a start.", "DD-r²SCAN": 0.58, "HISS": 0.49}, {"member": "Mg_In–Si_In", "note": "It lies on site 1 of In's 2 kinds (6 O at a mean 2.18 Å in the crystal) and site 2 of In's 2 kinds (6 O at a mean 2.19 Å in the crystal). Its own record has further notes. It's outside the gap in r²SCAN. The search for starts, in HSE06 or r²SCAN, met a state well under its own lowest Mg_In–Si_In(+2), at this charge or another, in which the host had rearranged further or another defect had formed. That state wasn't taken as a start. The search for starts, in HSE06 or r²SCAN, met a state well under its own lowest Mg_In–Si_In(+1), at this charge or another, in which the host had rearranged further or another defect had formed. That state wasn't taken as a start.", "HSE06": 0.52, "DD-r²SCAN": 1.04, "r²SCAN": -0.12}, {"member": "Mg_In–Ti_In", "note": "It lies on site 1 of In's 2 kinds (6 O at a mean 2.18 Å in the crystal) and site 2 of In's 2 kinds (6 O at a mean 2.19 Å in the crystal). Its own record has further notes. It's outside the gap in r²SCAN. The search for starts, in HSE06 or r²SCAN, met a state well under its own lowest Mg_In–Ti_In(+2), at this charge or another, in which the host had rearranged further or another defect had formed. That state wasn't taken as a start. The search for starts, in HSE06 or r²SCAN, met a state well under its own lowest Mg_In–Ti_In(+1), at this charge or another, in which the host had rearranged further or another defect had formed. That state wasn't taken as a start.", "DD-r²SCAN": 0.7, "HISS": 0.63}, {"member": "Ga_In–Mg_In", "note": "It lies on site 1 of In's 2 kinds (6 O at a mean 2.18 Å in the crystal) and site 2 of In's 2 kinds (6 O at a mean 2.19 Å in the crystal). Its own record has further notes. It's outside the gap in r²SCAN. The search for starts, in HSE06 or r²SCAN, met a state well under its own lowest Ga_In–Mg_In(+2), at this charge or another, in which the host had rearranged further or another defect had formed. That state wasn't taken as a start. The search for starts, in HSE06 or r²SCAN, met a state well under its own lowest Ga_In–Mg_In(+1), at this charge or another, in which the host had rearranged further or another defect had formed. That state wasn't taken as a start.", "HSE06": 0.2, "DD-r²SCAN": 0.7, "HISS": 0.63}, {"member": "Mg_In–Mo_In", "note": "It lies on site 1 of In's 2 kinds (6 O at a mean 2.18 Å in the crystal) and site 2 of In's 2 kinds (6 O at a mean 2.19 Å in the crystal).", "HSE06": 1.97, "DD-r²SCAN": 2.29, "HISS": 2.17, "r²SCAN": 1.44}]}, {"quantity": "the mean of the two charges' relaxation energies, in eV", "methods_and_checks": ["DFT, in supercells of 120 to 224 sites, with the screened hybrid HSE06, r²SCAN with 1/ε∞ of exact exchange (DD-r²SCAN), the middle-range hybrid HISS and plain r²SCAN. Each has its own band edges and its own curves, along the line between the two charges' minima. A small v is a vacancy. These missed their lab check: 20 in HSE06, mostly in GaN, were too large by 0.17 eV on average (53% of their mean), as an offset and not a factor, though changes within a host were good to 28%."], "members": [{"member": "Mg_In–v_In", "note": "It lies on site 1 of In's 2 kinds (6 O at a mean 2.18 Å in the crystal) and site 2 of In's 2 kinds (6 O at a mean 2.19 Å in the crystal). Its own record has further notes. HSE06's and r²SCAN's rest on an extended curve.", "HSE06": 0.97, "DD-r²SCAN": 1.09, "HISS": 1.21}, {"member": "Mg_In–v_O", "note": "It lies on site 2 of In's 2 kinds (6 O at a mean 2.19 Å in the crystal). Its own record has further notes. HSE06's, DD-r²SCAN's and HISS's rest on an extended curve.", "HSE06": 1.1, "DD-r²SCAN": 1.25, "HISS": 1.4}, {"member": "Mg_In–N_O", "note": "It lies on site 2 of In's 2 kinds (6 O at a mean 2.19 Å in the crystal). HSE06's, DD-r²SCAN's, HISS's and r²SCAN's rest on an extended curve.", "HSE06": 1.33, "DD-r²SCAN": 1.42, "HISS": 1.5, "r²SCAN": 1.16}, {"member": "Al_In–Mg_In", "note": "It lies on site 1 of In's 2 kinds (6 O at a mean 2.18 Å in the crystal) and site 2 of In's 2 kinds (6 O at a mean 2.19 Å in the crystal). Its own record has further notes. Its +1 is a form that was reached from a neighbouring charge, 0.15 eV (6% of the gap) under the search's, and other members may have such a form uncounted. HSE06's, DD-r²SCAN's and HISS's rest on an extended curve.", "HSE06": 1.13, "DD-r²SCAN": 1.21, "HISS": 1.37}, {"member": "Mg_In–Si_In", "note": "It lies on site 1 of In's 2 kinds (6 O at a mean 2.18 Å in the crystal) and site 2 of In's 2 kinds (6 O at a mean 2.19 Å in the crystal). Its own record has further notes. HSE06's and r²SCAN's rest on an extended curve.", "HSE06": 1.17, "DD-r²SCAN": 1.24, "r²SCAN": 0.75}, {"member": "Mg_In–Ti_In", "note": "It lies on site 1 of In's 2 kinds (6 O at a mean 2.18 Å in the crystal) and site 2 of In's 2 kinds (6 O at a mean 2.19 Å in the crystal). Its own record has further notes. HSE06's, DD-r²SCAN's, HISS's and r²SCAN's rest on an extended curve.", "HSE06": 1.03, "DD-r²SCAN": 1.21, "HISS": 1.37, "r²SCAN": 0.3}, {"member": "Ga_In–Mg_In", "note": "It lies on site 1 of In's 2 kinds (6 O at a mean 2.18 Å in the crystal) and site 2 of In's 2 kinds (6 O at a mean 2.19 Å in the crystal). Its own record has further notes. HSE06's, DD-r²SCAN's and HISS's rest on an extended curve.", "HSE06": 1.05, "DD-r²SCAN": 1.2, "HISS": 1.35}, {"member": "Mg_In–Mo_In", "note": "It lies on site 1 of In's 2 kinds (6 O at a mean 2.18 Å in the crystal) and site 2 of In's 2 kinds (6 O at a mean 2.19 Å in the crystal). r²SCAN's rests on an extended curve.", "HSE06": 0.89, "DD-r²SCAN": 0.94, "HISS": 1.02, "r²SCAN": 0.74}]}, {"quantity": "the classical barrier to capturing an electron, in eV, where the level is in the gap and the curves give one under 2.5", "methods_and_checks": ["DFT, in supercells of 120 to 224 sites, with the screened hybrid HSE06, r²SCAN with 1/ε∞ of exact exchange (DD-r²SCAN), the middle-range hybrid HISS and plain r²SCAN. Each has its own band edges and its own curves, along the line between the two charges' minima. A small v is a vacancy. These missed their lab check: half of 16 in HSE06 were 0.12 to 2.3 eV where the measured activation energy is under 0.09, so a high one doesn't show that the real capture is slow."], "members": [{"member": "Mg_In–v_In", "note": "It lies on site 1 of In's 2 kinds (6 O at a mean 2.18 Å in the crystal) and site 2 of In's 2 kinds (6 O at a mean 2.19 Å in the crystal). Its own record has further notes. HSE06's, DD-r²SCAN's and HISS's rest on an extended curve."}, {"member": "Mg_In–v_O", "note": "It lies on site 2 of In's 2 kinds (6 O at a mean 2.19 Å in the crystal). Its own record has further notes."}, {"member": "Mg_In–N_O", "note": "It lies on site 2 of In's 2 kinds (6 O at a mean 2.19 Å in the crystal). DD-r²SCAN's, HISS's and r²SCAN's rest on an extended curve.", "HSE06": 0.09, "DD-r²SCAN": 0.03, "HISS": 0.04}, {"member": "Al_In–Mg_In", "note": "It lies on site 1 of In's 2 kinds (6 O at a mean 2.18 Å in the crystal) and site 2 of In's 2 kinds (6 O at a mean 2.19 Å in the crystal). Its own record has further notes. Its +1 is a form that was reached from a neighbouring charge, 0.15 eV (6% of the gap) under the search's, and other members may have such a form uncounted. HSE06's, DD-r²SCAN's and HISS's rest on an extended curve."}, {"member": "Mg_In–Si_In", "note": "It lies on site 1 of In's 2 kinds (6 O at a mean 2.18 Å in the crystal) and site 2 of In's 2 kinds (6 O at a mean 2.19 Å in the crystal). Its own record has further notes. HSE06's and DD-r²SCAN's rest on an extended curve."}, {"member": "Mg_In–Ti_In", "note": "It lies on site 1 of In's 2 kinds (6 O at a mean 2.18 Å in the crystal) and site 2 of In's 2 kinds (6 O at a mean 2.19 Å in the crystal). Its own record has further notes. HSE06's, DD-r²SCAN's and HISS's rest on an extended curve."}, {"member": "Ga_In–Mg_In", "note": "It lies on site 1 of In's 2 kinds (6 O at a mean 2.18 Å in the crystal) and site 2 of In's 2 kinds (6 O at a mean 2.19 Å in the crystal). Its own record has further notes. HSE06's, DD-r²SCAN's and HISS's rest on an extended curve."}, {"member": "Mg_In–Mo_In", "note": "It lies on site 1 of In's 2 kinds (6 O at a mean 2.18 Å in the crystal) and site 2 of In's 2 kinds (6 O at a mean 2.19 Å in the crystal).", "HSE06": 0.02, "DD-r²SCAN": 0.02, "HISS": 0.03}]}, {"quantity": "the classical barrier to capturing a hole, in eV, where the level is in the gap and the curves give one under 2.5", "methods_and_checks": ["DFT, in supercells of 120 to 224 sites, with the screened hybrid HSE06, r²SCAN with 1/ε∞ of exact exchange (DD-r²SCAN), the middle-range hybrid HISS and plain r²SCAN. Each has its own band edges and its own curves, along the line between the two charges' minima. A small v is a vacancy. These missed their lab check: half of 16 in HSE06 were 0.12 to 2.3 eV where the measured activation energy is under 0.09, so a high one doesn't show that the real capture is slow."], "members": [{"member": "Mg_In–v_In", "note": "It lies on site 1 of In's 2 kinds (6 O at a mean 2.18 Å in the crystal) and site 2 of In's 2 kinds (6 O at a mean 2.19 Å in the crystal). Its own record has further notes. HSE06's rests on an extended curve.", "HSE06": 0.07, "DD-r²SCAN": 0.0, "HISS": 0.01}, {"member": "Mg_In–v_O", "note": "It lies on site 2 of In's 2 kinds (6 O at a mean 2.19 Å in the crystal). Its own record has further notes. DD-r²SCAN's and HISS's rest on an extended curve.", "DD-r²SCAN": 0.04, "HISS": 0.09}, {"member": "Mg_In–N_O", "note": "It lies on site 2 of In's 2 kinds (6 O at a mean 2.19 Å in the crystal). DD-r²SCAN's and r²SCAN's rest on an extended curve.", "r²SCAN": 0.0}, {"member": "Al_In–Mg_In", "note": "It lies on site 1 of In's 2 kinds (6 O at a mean 2.18 Å in the crystal) and site 2 of In's 2 kinds (6 O at a mean 2.19 Å in the crystal). Its own record has further notes. Its +1 is a form that was reached from a neighbouring charge, 0.15 eV (6% of the gap) under the search's, and other members may have such a form uncounted. HSE06's and DD-r²SCAN's rest on an extended curve.", "DD-r²SCAN": 0.06}, {"member": "Mg_In–Si_In", "note": "It lies on site 1 of In's 2 kinds (6 O at a mean 2.18 Å in the crystal) and site 2 of In's 2 kinds (6 O at a mean 2.19 Å in the crystal). Its own record has further notes.", "HSE06": 0.09, "DD-r²SCAN": 0.0}, {"member": "Mg_In–Ti_In", "note": "It lies on site 1 of In's 2 kinds (6 O at a mean 2.18 Å in the crystal) and site 2 of In's 2 kinds (6 O at a mean 2.19 Å in the crystal). Its own record has further notes. DD-r²SCAN's and HISS's rest on an extended curve.", "DD-r²SCAN": 0.03, "HISS": 0.09}, {"member": "Ga_In–Mg_In", "note": "It lies on site 1 of In's 2 kinds (6 O at a mean 2.18 Å in the crystal) and site 2 of In's 2 kinds (6 O at a mean 2.19 Å in the crystal). Its own record has further notes. DD-r²SCAN's and HISS's rest on an extended curve.", "DD-r²SCAN": 0.03, "HISS": 0.08}, {"member": "Mg_In–Mo_In", "note": "It lies on site 1 of In's 2 kinds (6 O at a mean 2.18 Å in the crystal) and site 2 of In's 2 kinds (6 O at a mean 2.19 Å in the crystal)."}]}]}